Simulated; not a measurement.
{"formula": "Y2Ti3Ge4", "space_group": "P2_1/c", "property": "orbital make-up of the electronic states", "method": {"name": "r²SCAN, with Löwdin's projections of the states", "program": "our DFT code", "known_error": "In our tests on 61 crystals, our DFT code and VASP agreed within 0.05 eV on a centre and 1 point on a share nine times in ten, but another choice of orbitals often changes a share by 10 to 60% of itself, and typically moves a centre by 0.1 eV, or by 0.3 for an early metal's d and 0.7 for a metal's p."}, "notes": ["Our DFT code projects the states on free atoms' orbitals, made orthogonal by Löwdin's method, and our own script averages over energy, so counts and shares are approximate.", "A shell's centre is the mean energy of the middle 80% of its filled states, over all its element's atoms, and its marks are the means around their 10% and 90% points. Its count includes its share of the bonds, so a formally empty shell has one too.", "Energies are from the Fermi level, and states are counted down to −17 eV. A shell may have gaps between its marks, so its centre is a mean and needn't be a level. Weight in a distant band can pull a mark far out, and the centre too.", "Densities of states are of both spins, and are converged to about 5%, except beside narrow peaks and in dips. Those at the Fermi level are averaged over about 0.1 eV, so beside a steep edge they take in its tail.", "The rest of the states lies in shells that aren't named, such as most elements' outer s, or in no orbital, as between the atoms. Most metals' empty p shells aren't projected on, so their neighbours' counts and shares take in part of that weight.", "The d shell of Y is wide enough to take in part of the neighbours' states, so its weight in the filled states and at the Fermi level can be too high.", "The remaining notes are on the crystal's structure and ground state.", "r²SCAN can give a metal moments that are too large, or that the real one lacks, and can choose the wrong order."], "values": {"filled_shells": {"Y 4d": {"electrons_per_atom": 2.2, "centre_eV": -2.48, "lower_mark_eV": -7.8, "upper_mark_eV": -0.4}, "Ti 3d": {"electrons_per_atom": 2.9, "centre_eV": -1.54, "lower_mark_eV": -4.6, "upper_mark_eV": -0.3}, "Ge 4s": {"electrons_per_atom": 1.4, "centre_eV": -8.82, "lower_mark_eV": -10.3, "upper_mark_eV": -6.3}, "Ge 4p": {"electrons_per_atom": 3.1, "centre_eV": -2.73, "lower_mark_eV": -5.1, "upper_mark_eV": -1.2}}, "states_at_the_fermi_level_per_eV_per_atom": 0.55, "mean_states_per_eV_per_atom_in_ranges_from_the_fermi_level": {"−1.5 to 0 eV": 0.59, "−0.3 to 0 eV": 0.56, "0 to 0.3 eV": 0.55, "0 to 1.5 eV": 0.61}, "shares_at_the_fermi_level_percent": {"Ti 3d": 63, "Y 4d": 22, "Ge 4p": 10, "Ge 4s": 1, "the rest": 5}, "states_at_the_fermi_level_per_eV_per_atom_of_its_element": {"Y 4d": 0.56, "Ti 3d": 1.04, "Ge 4s": 0.008, "Ge 4p": 0.12}}, "structure": {"cell": {"a": 7.165, "b": 7.159, "c": 7.001, "beta": 109.76}, "sites": [["Y", "4e", 0.3096, 0.1727, 0.439], ["Ti", "2a", 0, 0, 0], ["Ti", "4e", 0.2452, 0.6706, 0.2529], ["Ge", "4e", 0.002, 0.1319, 0.6357], ["Ge", "4e", 0.4138, 0.5437, 0.6434]], "relaxed_in": "r²SCAN", "starting_structure": "a calculated one from the Alexandria database"}, "ground_state": {"method": "r²SCAN", "program": "our DFT code", "energy_above_hull_meV_per_atom": 0, "magnetic_order": "ferromagnetic"}, "notes_on_the_results": {"notes": ["Within 1.5 eV of the Fermi level the density of states, per eV and atom and averaged over about 0.1 eV, is highest (0.88) at the upper end of that range. Within 1.5 eV of the Fermi level it is lowest (0.47) at −1.20 eV."]}, "run_times": {"this_property": ["Our DFT code, r²SCAN single point with density of states (18 atoms, 180 k-points, 900-point k-mesh for the density of states, spin-polarised): 3.3 min on 16 vCPUs (AMD EPYC)."]}}